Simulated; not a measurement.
{"formula": "Ni2IrSn", "space_group": "P4/mmm", "property": "optical response and colour of a metal", "method": {"name": "r²SCAN", "program": "dft", "known_error": "In our tests on 21 metals, its reflectance near 633 nm missed the measured one by 4 percentage points in the median, but by 19 to 28 in copper, TiN and AuAl₂, and in an earlier test by 38 in VN."}, "notes": ["The spectrum is that of independent particles, without local fields or spin–orbit coupling. The free electrons' damping isn't calculated, but taken as 0.1 eV. The transitions between bands are smeared by 0.1 eV, and their lifetimes, which would smooth peaks and dips, are left out.", "A reflectance is a flat surface's at normal incidence, and the colour is that of its mirror reflection in daylight. They and ε are means over polarisations. The film is free-standing and has that mean ε, and the sunlight is AM1.5G. The sphere is far smaller than the wavelength, and a value for a range is a mean over photon energy.", "These are the figures of the magnetic order that is given, and can change much with that order. The plasma energy and colour can be far off if the moments are false.", "The lowest plasmon is taken as the first energy at which ε₁ rises through zero with an ε₂ under 2, or under 5 if that zero is sharp. The strongest peak of energy loss can lie far higher. Over 8 eV ε₁ often grazes zero, so the plasmon can be many eV wide, and another zero could have counted. Its energy hasn't been tested against measurement.", "The remaining notes are on the crystal's structure and ground state.", "r²SCAN can give a metal moments that are too large, or that the real one lacks, and can choose the wrong order."], "structure": {"cell": {"a": 3.8, "c": 3.796}, "sites": [["Ni", "2e", 0, 0.5, 0.5], ["Ir", "1a", 0, 0, 0], ["Sn", "1c", 0.5, 0.5, 0]], "relaxed_in": "r²SCAN", "starting_structure": "a calculated one from the Alexandria database"}, "values": {"unscreened_plasma_energy_of_free_electrons_eV": 4.04, "least_unscreened_plasma_energy_over_polarisations_eV": 3.19, "polarisation_of_plasmon_and_onset": "across c", "lowest_plasmon_eV": 16.48, "interband_onset_eV": null, "reflectance_percent": {"450 nm": 60, "550 nm": 61, "633 nm": 61, "650 nm": 61}, "permittivity_at_633_nm": {"ε1": -3.6, "ε2": 28}, "interband_ε2": {"0.5 eV": 48, "0.75 eV": 53, "1 eV": 54, "1.25 eV": 35, "1.5 eV": 30, "2 eV": 27, "3 eV": 11, "5 eV": 7.8}, "plasmonic_quality_−ε1/ε2_at_633_nm": 0.13, "colour_CIELAB": {"L*": 82, "a*": -1, "b*": 2, "C*": 2}, "sunlight_absorbed_by_an_opaque_piece_percent": 38, "daylight_through_a_10_nm_film_percent": 18, "width_of_hyperbolic_range_eV": 0.0, "absorption_of_a_small_sphere_in_water_um2_per_um3": {"400 to 700 nm": 15, "700 to 1350 nm": 3.9}, "mean_interband_ε2_from_800_to_2500_nm": 44}, "ground_state": {"method": "r²SCAN", "program": "dft", "energy_above_hull_meV_per_atom": 49, "magnetic_order": "ferromagnetic"}, "notes_on_the_results": {"notes": ["The free electrons' plasma energy is 4.04 eV (4.4 across c and 3.2 along c). The plasmon is given for light polarised across c, where the crystal conducts best. That polarisation's ε₁ first rises through zero at 0.64 eV, but with an ε₂ of 54 that is too damped to count as a plasmon. The lowest zero that is sharp, or has little loss, is the plasmon at 16.48 eV.", "Up to 8 eV, the mean ε₂ of the transitions between bands has a local peak of 60 at 0.9 eV. For light polarised across c, the ε₂ of the transitions between bands is already over 1 at 0.3 eV, the lowest energy that is looked at, so no onset is given. A clear window, in which it stays under 1 just above the plasmon, is looked for only where the plasmon lies under 5 eV.", "At 633 nm, by axis, ε is −6.6 + 28i across c and 2.5 + 27i along c. Depending on the polarisation, it reflects 64% across c and 57% along c, a contrast of 7 points.", "The absorption of a small sphere of it in water has no strong, clear peak between 0.5 and 5 eV, but rises to 57 μm² per μm³ by 5 eV. The sphere's plasmon needs ε₁ near −3.5 and a small ε₂.", "From 0.88 eV to 2.36 eV, ε₁ is negative for one polarisation and positive for another, and that is the widest of several such stretches. But to count as hyperbolic it has to be larger in size than ε₂ in both, and no such range is 0.05 eV wide. Within that stretch it comes nearest at 1.09 eV, where ε is −18 + 54i across c and 12 + 39i along c."]}, "run_times": {"this_property": ["r²SCAN single point with independent-particle optics (4 atoms, 3,888 k-points, 972-point k-mesh for the optics, 69 bands, k·p interpolation between the k-points, spin-polarised): 2.5 min on 4 vCPUs (Intel Xeon)."]}}